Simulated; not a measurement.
{"step": "Si• + H₂O → Si–OH + H", "site": "a dangling bond on Si, backed by two N and one O", "place": "3.4 Å into the amorphous Si₂N₂O from interface 2, Si(001) under Si₂N₂O", "stack": "Si₂N₂O on Si(001)", "series": ["a molecule that passivates one dangling bond and frees an H atom (at H176, a dangling bond on Si, backed by two N and one O) in a stack of Si₂N₂O on Si(001), by the molecule", "the step X• + H₂O → X–OH + H (X is the site's own atom), at the dangling bonds in a stack of Si₂N₂O on Si(001)"], "model": "The clean cell has 244 atoms and is 11.5 × 11.5 Å in the plane. It repeats 18 Å of Si and 10 Å of amorphous Si₂N₂O, with no vacuum. In the plane the Si has r²SCAN's lattice constant (a = 5.444 Å). The film is one small, fully bonded network of about 2.9 g/cm³, which stands in for the glass. The channel's atoms with one, two and three bonds to O or N number 2, 6 and 1 at interface 1, and 2, 6 and 1 at interface 2. The cell is one of 48 networks that were annealed by switching bonds under a model of springs, with eight H atoms on chosen sorts of site. The learned potential PET-MAD relaxed the lowest, and r²SCAN chose among eight for a low energy, a clean gap, a small field in the channel and a usual density. The first choice broke bonds as it aged, and this is a later one. The cell was aged until 47 anneals and pushes with PET-MAD proposed nothing that r²SCAN put 0.01 eV lower. r²SCAN then relaxed its atoms and its period. A real interface has many local structures, and this is only one.", "method": "Plane-wave PAW DFT in our DFT code, with waves that fade out about a cutoff of 510 eV and end at 561, the one k-point (¼, ¼, ¼) and 0.01 eV of Gaussian smearing. A model of springs sketched routes for this step, with its possible partners and the sides from which they meet. PET-MAD and another learned potential followed those, and proposed 7 routes. The meta-GGA r²SCAN took a single point at each one's top, and relaxed the ends of each, with all atoms free in a fixed lattice. It ran a climbing-image nudged elastic band of five inner images on 3 of them, and the one with about the lowest top is given, with a preference for the named bonds and for low ends. The screened hybrid HSE06 then relaxed that route's ends and band again. The values in the double range-separated hybrid HISS and the long-range corrected hybrid LC-ωPBE are single points on HSE06's structures. The values in r²SCAN+rVV10 and the GGA RPBE are single points on r²SCAN's structures. The periodic images of each stage's fitted dipole are removed by this study's own model of layered dielectrics. Every functional's start, top and end were solved with a search for lower electronic states. This is one step at one site of one model, and another mechanism can be lower. The energies have no vibrations, tunnelling or temperature.", "known_errors": "Against 10 measured activation energies of H₂'s reaction with dangling bonds and of the H's loss, with zero-point terms, HSE06 was 0.35 eV off on average (16% of their size). That missed our marks, but beat predicting no change between like cases. The others' mean misses were: HISS 0.36 eV (17%), r²SCAN 0.39 eV (18%). At the Si and Ge of a channel, its barriers counted from H₂ in the gas were on average 0.33 eV too low (21%), and its energies to free an H atom 0.48 eV too high (18%). Some of the measured barriers count from H₂ dissolved in the oxide, which could move that first error by 0.1 eV (6%) either way. Those are all in Si, SiGe, SiC or SiO₂, and no other material's, passivant's or step's energy was checked. In 162 cases drawn at random, a wider search from another seed found a top over 0.1 eV lower in r²SCAN for 11, by up to 1.05 eV (65% of its barrier). In 124 cases, VASP's r²SCAN barrier on the same structures differed by 0.01 eV on average (0.9%). A site alone was relaxed once from the clean stack's structure, with no search for lower forms. ", "notes": ["In HSE06 and r²SCAN the step between the relaxed ends differs from its name, as N162–Si175 also breaks, Si193–O245 also forms and Si175–O245 is bonded at both ends.", "In HSE06 and r²SCAN the H that is given off ends bonded to Si10, and not as a free atom.", "In HSE06, HISS, r²SCAN, r²SCAN+rVV10 and RPBE the start has an electron in the stack's own bands, or on atoms further from the site. Its energy then may depend on this thin cell, so no barrier or reaction energy uses it.", "In HSE06, HISS and LC-ωPBE the end has spin or a change of bonds elsewhere in the stack. Its energy then depends on this thin cell, so no barrier or reaction energy uses it.", "In LC-ωPBE the start has spin or a change of bonds elsewhere in the stack. Its energy then depends on this thin cell, so no barrier or reaction energy uses it.", "In RPBE the end has a hole in the stack's own bands, or on atoms further from the site. Its energy then may depend on this thin cell, so no barrier or reaction energy uses it."], "conventions": "The reaction energy is the end's less the start's. Each is this route's own local minimum, with the reactants or the products side by side, and their lowest form can lie well under it. Atoms keep their numbers in the clean stack, but for added ones and the site's own H, which follow those, and z runs across the layers. Each near atom is given in one periodic image, so a bond may cross the cell's edge. An IAO charge is an atom's charge in our DFT code's intrinsic atomic orbitals.", "bonds_in_HSE06": {"broken": ["Si10–Si19", "N162–Si175", "O245–H247"], "formed": ["Si10–H247", "Si193–O245"]}, "reverse_barrier_eV": {"r²SCAN": 1.81, "r²SCAN+rVV10": 1.77}, "eV over the neutral dangling bond alone and H₂O in the gas": {"top": {"HSE06": 1.56, "HISS": 1.55, "LC-ωPBE": 1.75, "r²SCAN": 1.23, "r²SCAN+rVV10": 0.97, "RPBE": 2.15}, "end": {"r²SCAN": -0.58, "r²SCAN+rVV10": -0.81}}, "paths": {"HSE06": {"distance_along_it_angstrom": [0.0, 1.72, 3.16, 4.0, 4.0, 5.03, 6.44], "uncorrected_energy_eV": [0.0, 1.4, 0.13, -0.1, -0.1, -0.1, -0.42], "lengths_angstrom": {"Si10–Si19": [2.4, 2.4, 2.4, 2.36, 2.36, 2.43, 3.06], "Si10–H247": [4.62, 3.32, 2.26, 2.55, 2.55, 1.68, 1.52], "N162–Si175": [2.07, 2.76, 2.84, 2.83, 2.83, 2.82, 2.81], "Si175–O245": [1.79, 1.7, 1.62, 1.65, 1.65, 1.65, 1.65], "Si193–O245": [2.97, 2.94, 2.4, 2.1, 2.1, 2.15, 2.16], "O245–H247": [0.98, 1.24, 3.02, 3.03, 3.04, 3.68, 4.03]}}, "r²SCAN": {"distance_along_it_angstrom": [0.0, 1.71, 2.94, 3.84, 4.09, 5.29, 6.48], "uncorrected_energy_eV": [0.0, 1.2, 0.19, -0.3, -0.35, -0.31, -0.62], "lengths_angstrom": {"Si10–Si19": [2.4, 2.41, 2.41, 2.36, 2.36, 2.47, 2.92], "Si10–H247": [4.59, 3.36, 2.39, 2.49, 2.63, 1.64, 1.53], "N162–Si175": [2.09, 2.78, 2.87, 2.85, 2.85, 2.84, 2.84], "Si175–O245": [1.79, 1.7, 1.62, 1.65, 1.65, 1.65, 1.65], "Si193–O245": [2.98, 2.9, 2.41, 2.15, 2.14, 2.16, 2.16], "O245–H247": [0.98, 1.25, 2.8, 3.08, 2.92, 3.66, 4.03]}}}, "hydrogen's_vibrations_in_r²SCAN": {"moving_atoms_with_all_others_held": ["H247"], "harmonic_modes_per_cm": {"start": [650, 1355, 3219], "top": ["1652i", 618, 876], "end": [607, 626, 1903]}, "zero_point_energy_to_add_eV": {"barrier": {"H": -0.231, "D": -0.164}, "reverse_barrier": {"H": -0.102, "D": -0.072}, "reaction_energy": {"H": -0.129, "D": -0.092}}}, "rates": {"about": "Estimates as (kT/h) exp(−barrier/kT), with any zero-point term above, and with no entropy or tunnelling. They are for atoms that already lie as at that end, so the supply of a reactant isn't in them. A barrier under 0.15 eV has none, nor has a path with no top between its ends, or an end that is held or that lies over a dip. The isotope ratio is from the harmonic partition functions of the modes above. An error of 0.1 eV is a factor of 18 at 125 °C, and of 6 at 400 °C.", "reverse at 125 °C": {"log10_per_second": {"r²SCAN": -8.7, "r²SCAN+rVV10": -8.2}, "spread_in_decades": 0.5, "rate_over_that_with_D_for_every_moving_H": 2.5}, "reverse at 400 °C": {"log10_per_second": {"r²SCAN": 0.4, "r²SCAN+rVV10": 0.7}, "spread_in_decades": 0.3, "rate_over_that_with_D_for_every_moving_H": 1.8}}, "electrons_in_HSE06": {"gap of Si, eV": 1.13, "start": {"iao_charges": {"O245": -0.64, "H246": 0.44, "H247": 0.41, "Si175": 1.6}, "hirshfeld_spins": {"Si5": 0.02, "Si7": 0.02, "Si22": 0.02, "Si15": 0.01}}, "top": {"iao_charges": {"O245": -0.68, "H246": 0.42, "H247": 0.13, "Si175": 1.64}, "hirshfeld_spins": {"H247": 0.26, "O245": 0.12, "Si4": 0.09, "Si10": 0.05}, "localised orbitals over the valence edge of Si": [{"eV": 1.2, "spin": "up", "filling": 1.0, "largest_shares": {"H247": 0.36, "O245": 0.1}}]}, "end": {"iao_charges": {"O245": -0.79, "H246": 0.42, "H247": -0.09, "Si175": 1.66}, "hirshfeld_spins": {"Si19": 0.39, "Si10": 0.08}}}, "ends_in_HSE06": {"start": [{"atom": "O245", "bonds_angstrom": {"H246": 0.969, "H247": 0.982, "Si175": 1.791}, "bond_angles_degrees": [113.2, 117.8, 125.3]}, {"atom": "H246", "bonds_angstrom": {"O245": 0.969}}, {"atom": "H247", "bonds_angstrom": {"O245": 0.982}}, {"atom": "Si175", "bonds_angstrom": {"N151": 1.68, "O232": 1.712, "N160": 1.775, "O245": 1.791, "N162": 2.069}}], "end": [{"atom": "O245", "bonds_angstrom": {"H246": 0.963, "Si175": 1.646, "Si193": 2.164}, "bond_angles_degrees": [108.2, 114.1, 137.4]}, {"atom": "H246", "bonds_angstrom": {"O245": 0.963}}, {"atom": "H247", "bonds_angstrom": {"Si10": 1.52}}, {"atom": "Si175", "bonds_angstrom": {"O245": 1.646, "O232": 1.661, "N151": 1.687, "N160": 1.742}, "bond_angles_degrees": [93.2, 103.2, 105.6, 115.2, 117.1, 121.5]}]}, "near_atoms_in_HSE06_angstrom": {"start": {"H247": [-0.76, -0.02, -1.15], "O245": [0.21, 0.0, -1.32], "H246": [0.68, 0.64, -0.76], "Si175": [0.95, -1.43, -2.11], "O229": [0.9, 2.17, 0.95], "O242": [-2.45, 0.22, -0.64], "O243": [-0.93, 2.13, -1.3], "Si4": [-0.16, 1.77, 2.17], "Si214": [-2.08, 1.82, -0.23], "N144": [0.52, -2.69, 0.58], "O232": [2.22, -1.07, -1.02], "N154": [-1.78, 1.7, 1.44], "N160": [-0.64, -2.19, -1.97], "Si2": [-0.17, -2.36, 2.21], "Si198": [2.11, -2.42, -0.09], "Si10": [0.36, -0.31, 3.32], "Si192": [-0.05, -3.37, -0.9], "Si193": [-0.66, 2.37, -2.89], "O222": [-0.36, 1.02, -3.73], "N151": [1.18, -1.12, -3.75], "Si181": [-3.77, -0.26, -1.52], "O225": [3.23, -2.54, 1.01], "Si201": [-1.96, -2.28, -3.07], "O233": [3.97, 1.38, 0.68], "N162": [1.62, -3.31, -1.58], "N126": [0.72, 3.41, -2.83], "Si186": [0.96, 0.42, -4.4], "O228": [2.13, 1.38, -3.96], "Si19": [-1.45, -0.36, 4.9], "Si22": [2.37, -0.35, 4.65], "Si195": [1.62, -2.19, -5.03]}, "top, those over 0.1 Å from the start": {"H247": [0.0, 0.0, 0.0], "O245": [0.38, 0.2, -1.16], "H246": [1.06, 0.86, -0.98], "Si175": [0.86, -1.14, -2.1], "O242": [-2.59, 0.22, -0.54], "O232": [2.26, -1.25, -1.19], "N160": [-0.54, -2.15, -1.95], "Si198": [2.15, -2.51, -0.14], "O225": [3.26, -2.44, 0.98], "N162": [1.71, -3.66, -1.36]}, "end, those over 0.1 Å from the start": {"H247": [1.79, -0.23, 1.83], "O245": [0.51, 0.59, -1.9], "H246": [0.84, 0.91, -1.05], "Si175": [0.79, -1.01, -2.18], "O229": [0.86, 2.3, 0.95], "O242": [-2.57, 0.22, -0.54], "O243": [-1.01, 2.22, -1.27], "O232": [2.0, -1.08, -1.04], "N160": [-0.58, -2.06, -1.95], "Si10": [0.73, -0.27, 2.92], "Si193": [-0.59, 2.19, -2.85], "O222": [-0.4, 1.14, -4.09], "N151": [1.13, -1.06, -3.83], "O225": [3.24, -2.41, 0.94], "N162": [1.7, -3.56, -1.4], "Si186": [0.97, 0.46, -4.55], "O228": [2.16, 1.41, -4.13], "Si19": [-1.52, -0.35, 4.99]}}, "other_routes_in_r²SCAN": ["Its top lies 0.00 eV over the given one's, and in it N152–Si209 also breaks, Si193–O245 also forms and Si175–O245 doesn't change as named.", "Its top lies 0.06 eV over the given one's, and in it N162–Si175 also breaks, Si193–O245 also forms and Si175–O245 doesn't change as named.", "Its end relaxed to quite another structure."], "in_a_second_code_eV": {"about": "r²SCAN single points on the same structures, over the start and uncorrected.", "VASP 6.6.1": {"top": 1.19, "end": -0.62}, "our DFT code": {"top": 1.2, "end": -0.62}}, "run_times": ["r²SCAN relaxation in our DFT code (244 atoms): 43 s on 16 vCPUs (AMD EPYC).", "r²SCAN single point with a search for lower states in our DFT code, 5 runs (243 to 246 atoms): 87 to 561 s each on 16 vCPUs (AMD EPYC, Intel Xeon).", "searches for saddles and their ends with a learned potential, and not DFT (246 atoms): 135 s on one shared H100.", "r²SCAN single point in our DFT code, 7 runs (246 atoms): 61 to 545 s each on 16 vCPUs (AMD EPYC, Intel Xeon, Intel Xeon 6975P-C).", "r²SCAN relaxation of a reaction's end in our DFT code, 15 runs (243 to 246 atoms): 117 to 1,322 s each on 16 vCPUs (AMD EPYC, AMD EPYC 9755, Intel Xeon, Intel Xeon 6975P-C, Intel Xeon Platinum 8488C).", "search of the reaction's routes with the learned potential PET-MAD (246 atoms): 1,461 s on 16 vCPUs (AMD EPYC).", "r²SCAN elastic band in our DFT code, 3 runs (246 atoms): 3,640 to 9,174 s each on 16 vCPUs (AMD EPYC, Intel Xeon).", "HSE06 relaxation in our DFT code (244 atoms): 251 s on 16 vCPUs (AMD EPYC).", "HSE06 single point with a search for lower states in our DFT code (244 atoms): 364 s on 32 vCPUs (AMD EPYC).", "HSE06 relaxation of a reaction's end in our DFT code, 2 runs (246 atoms): 936 to 992 s each on 16 vCPUs (AMD EPYC, Intel Xeon).", "HSE06 elastic band in our DFT code (246 atoms): 9,319 s on 32 vCPUs (AMD EPYC).", "HSE06 single point with a search for lower states in our DFT code, 4 runs (243 to 246 atoms): 29 to 40 s each on one H100.", "HSE06 relaxation of a reaction's end in our DFT code (243 atoms): 22 s on one H100.", "HISS single point with a search for lower states in our DFT code, 4 runs (243 to 246 atoms): 43 to 62 s each on one H100.", "HISS single point with a search for lower states in our DFT code (244 atoms): 365 s on 32 vCPUs (AMD EPYC).", "RPBE single point with a search for lower states in our DFT code, 5 runs (243 to 246 atoms): 56 to 563 s each on 16 vCPUs (AMD EPYC, Intel Xeon).", "r²SCAN+rVV10 single point with a search for lower states in our DFT code, 5 runs (243 to 246 atoms): 101 to 261 s each on 16 vCPUs (AMD EPYC, Intel Xeon).", "LC-ωPBE single point with a search for lower states in our DFT code, 4 runs (243 to 246 atoms): 60 to 141 s each on one H100.", "LC-ωPBE single point with a search for lower states in our DFT code (244 atoms): 57 s on one H200.", "r²SCAN displacements of hydrogen in our DFT code, 3 runs (246 atoms): 347 to 484 s each on 16 vCPUs (AMD EPYC, Intel Xeon)."]}